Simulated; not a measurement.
{"formula": "Zr5TaFe4", "space_group": "P4/mmm", "property": "plasma frequency and Fermi velocity", "method": {"name": "r²SCAN", "program": "The DFT code and BoltzTraP2 26.3.1", "known_error": "In our tests on 28 metals, its plasma frequencies missed the measured ones by 13% in the median and were mostly too high, most of all in the magnets Fe and FeSn, at 1.7 and 2.6 times the measured."}, "notes": ["BoltzTraP2 interpolated the bands from 1113 irreducible k-points. The sums over the Fermi surface are at 300 K, without spin–orbit coupling. The plasma frequency is Drude's, unscreened. All electrons are taken to have one mean free path λ, which isn't calculated. Correlations that make electrons heavier are left out.", "These are the figures of the magnetic order that is given, and can change much with that order.", "The remaining notes are on the crystal's structure and ground state.", "r²SCAN puts the magnetic metals Cr, Fe and Co too low in energy beside many of their compounds, so one that has been made can seem unstable, most of all where that element is among its competing phases.", "r²SCAN can give a metal moments that are too large, or that the real one lacks, and can choose the wrong order."], "structure": {"cell": {"a": 3.209, "c": 16.589}, "sites": [["Zr", "1a", 0, 0, 0], ["Zr", "2g", 0, 0, 0.1898], ["Zr", "2g", 0, 0, 0.3799], ["Ta", "1d", 0.5, 0.5, 0.5], ["Fe", "2h", 0.5, 0.5, 0.0952], ["Fe", "2h", 0.5, 0.5, 0.2859]], "relaxed_in": "r²SCAN", "starting_structure": "a guess, made by putting other elements into a known structure and scaling its cell"}, "values": {"plasma_frequency_eV": 3.32, "rms_fermi_velocity_1e5_m_per_s": 3.24, "resistivity_times_mean_free_path_1e-16_ohm_m2": 16.5, "lowest_plasma_frequency_eV": 1.57, "highest_plasma_frequency_eV": 3.91, "resistivity_times_mean_free_path_along_best_axis_1e-16_ohm_m2": 12.1, "resistivity_times_mean_free_path_along_worst_axis_1e-16_ohm_m2": 59.4}, "ground_state": {"method": "r²SCAN", "program": "dft", "energy_above_hull_meV_per_atom": 136, "magnetic_order": "antiferromagnetic"}, "notes_on_the_results": {"notes": ["The plasma frequency is 3.91 eV in the ab plane and 1.57 along c, with a root mean square of 3.32. On their own k-mesh, these sums have 0.69 states per eV and atom at the Fermi level.", "The resistivity times λ is 12.1 × 10⁻¹⁶ Ω m² in the ab plane and 59.4 along c, with a harmonic mean of 16.5."]}, "run_times": {"this_property": ["r²SCAN single point with band energies, 13 runs (20 atoms, 242 k-points, spin-polarised): from 55 s (bands at 36 k-points) to 3.1 min (bands at 320 k-points) on 16 vCPUs (AMD EPYC), summing to 27 min.", "BoltzTraP2, band interpolation and Boltzmann transport, 5 runs (20 atoms, 44 bands): from 5 s (36 irreducible k-points) to 15 s (1,113 irreducible k-points) on 4 vCPUs (AMD EPYC), summing to 39 s.", "Together these used 7.1 vCPU-hours."]}}